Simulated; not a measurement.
{"material": "amorphous SiO₂/largely crystalline HfO₂ with an oxide layer of 75% W and 25% Lu", "family": "dipole layers between amorphous silica and largely crystalline hafnia", "design": {"dopant": "Lu", "codopant": "W", "share": 75}, "added_cations_1e14_per_cm2": {"Lu": 1.81, "W": 5.44}, "method": "Learned potentials made this structure. NEP89 quenched the two films, and PET-MAD relaxed them, and then, with every mass set to 25 u, melted the middle of the stack at 5000 K, held it at 3200 K for 4.5 ps, cooled it to 1400 K in 9 ps and then to 100 K, and relaxed it. r²SCAN at 500 eV (PAW, Γ point, dipole correction) then relaxed it for up to 12 steps, towards 0.12 eV/Å. Atoms tagged 0 stayed where the potentials put them, and those tagged 2 moved as one body. The undoped stacks' and crystalline oxides' values were calculated beforehand in the DFT code, with the same PAW files. A threshold shift is the vacuum step of a blank, which is the same stack with a layer of HfO₂, less this stack's.", "check_against_measurements": "This method missed its check: for six elements, differences between mean shifts were 0.32 V off, where 0.25 was allowed and predicting no change gives 0.44. That supports a large change's direction, and not its size. The other quantities are unchecked. No measured shift was compared for Lu. No measured shift was compared for W.", "limits": "There is no silicon channel, gate metal or fixed charge, and the layer was put at the interface by hand. The potentials have no explicit long-range electrostatics. PET-MAD's energies favour large dipoles more than r²SCAN's do, so it probably exaggerates differences between layers. The slab's free faces can set its gap. The melt's height is fixed by an assumed volume for each oxide, which the added thickness mostly repeats.", "note": "This is one small glass. Its step scatters from glass to glass by 0.6 to 1.2 V, depending on the layer, so only the mean of many is a prediction. A state's shares are as the DFT code divides it among the atoms, and another division would give other shares.", "zero_of_the_shifts": "The blank only adds HfO₂ to HfO₂, which should shift nothing, yet its vacuum step lies 0.26 ± 0.05 V from that of the stack with no layer, for an unknown cause. So the zero of these shifts is unsure by about that much, and those from the blank were mostly more negative than the measured ones. This layer's mean shift is negative from the blank and positive from the stack with no layer, so the calculation doesn't show which way it moves a threshold.", "threshold_shift_of_all_cells_V": {"mean": -0.038, "standard_error": 0.074, "cells": 126, "mean_from_the_stack_with_no_layer": 0.243}, "r2SCAN": {"vacuum_step_hafnia_less_silica_eV": -1.346, "slab_gap_eV": 3.124, "highest_filled_state_shares": {"O": 0.96, "Si": 0.0, "Hf": 0.04, "W": 0.0, "Lu": 0.0}, "lowest_empty_state_shares": {"O": 0.39, "Si": 0.01, "Hf": 0.03, "W": 0.56, "Lu": 0.01}, "threshold_shift_V": -0.508, "largest_force_left_eV_per_angstrom": 0.093, "dopants": {"Lu": {"effective_coordination_number": 6.12, "oxygen_bond_angstrom": 2.238, "share_of_its_oxygens_on_Si": 0.46, "share_of_its_oxygens_on_Hf": 0.46}, "W": {"effective_coordination_number": 4.49, "oxygen_bond_angstrom": 1.839, "share_of_its_oxygens_on_Si": 0.31, "share_of_its_oxygens_on_Hf": 0.45}}, "Si_O_Si_bridges": 42, "oxygens_on_one_Si": 12, "O_O_bonds": 0}, "structure_from_the_learned_potentials": {"cell_angstrom": [10.5, 10.5, 30.0], "elements": "O O O O O O O O O O Si O O Si O Si O Si Si Si O O Si O Si Si O O O O O O O O O Si Si Si Si O O O O Si Si Si Si O O O O O O Si O Si Si Si O Si Si O O O Si O O O O O O O Hf O O Hf O O O Hf Hf O Hf O Hf Hf Hf Hf O Hf O O Hf O O O Hf Hf Hf O O O O O O O O O O O O Hf Hf O Hf Hf O O O Hf O O Hf O O O O O Hf O O O O O O Hf O O Hf O O O O Hf W O O Lu O O O O Lu O O W W O O W W W O O O O O O O O O O O", "tags": "00000010100110011001011100111000000101111111001101010010101110101011111111121122221111221121212211222221111222121122121111112121212212212211222211111111111111111111111111111", "positions_angstrom": [[5.554, 1.892, 6.083], [6.562, 4.452, 5.575], [10.26, 9.547, 7.52], [0.335, 1.472, 8.639], [4.855, 10.169, 7.447], [3.696, 0.195, 5.107], [7.926, 3.51, 9.438], [0.95, 10.071, 5.193], [9.49, 3.066, 18.698], [6.982, 8.707, 7.548], [5.445, 3.518, 6.377], [0.937, 7.006, 16.642], [4.252, 1.521, 11.72], [2.313, 3.588, 6.011], [0.058, 5.784, 7.786], [4.681, 6.503, 9.535], [2.416, 6.188, 11.809], [0.138, 5.9, 6.171], [1.889, 1.726, 8.243], [4.81, 4.71, 14.414], [4.656, 7.613, 8.352], [0.938, 7.418, 9.825], [10.193, 4.282, 14.724], [8.757, 0.642, 9.332], [2.177, 0.62, 5.567], [10.296, 10.442, 8.849], [0.02, 2.994, 13.762], [1.565, 1.848, 11.891], [9.469, 2.194, 11.382], [8.821, 9.131, 5.49], [3.919, 3.954, 5.919], [5.776, 3.847, 7.967], [0.394, 7.495, 5.822], [2.238, 0.575, 7.175], [6.264, 9.827, 5.307], [5.789, 8.658, 11.193], [7.304, 8.705, 5.935], [2.907, 2.149, 11.06], [0.093, 6.08, 9.371], [1.683, 8.935, 12.221], [7.335, 8.186, 11.029], [6.072, 5.662, 9.755], [4.741, 7.352, 10.926], [2.405, 5.128, 10.644], [7.601, 5.665, 6.017], [6.919, 4.729, 8.771], [8.324, 2.014, 10.183], [2.368, 4.819, 16.51], [7.612, 5.646, 7.639], [3.358, 5.634, 9.394], [9.173, 5.46, 5.57], [9.81, 8.016, 11.809], [2.057, 3.175, 7.558], [10.387, 9.056, 5.978], [0.45, 9.834, 10.154], [5.102, 0.3, 5.963], [7.518, 4.992, 13.351], [5.566, 8.991, 8.313], [0.891, 4.851, 10.07], [0.655, 8.492, 11.031], [0.084, 1.902, 12.539], [7.103, 7.134, 5.48], [7.148, 3.643, 12.555], [1.957, 2.213, 5.144], [8.538, 7.158, 11.268], [1.336, 4.87, 5.661], [5.626, 9.544, 9.831], [8.022, 6.109, 12.337], [3.094, 3.735, 11.048], [9.079, 6.338, 9.951], [2.815, 1.575, 9.548], [6.91, 1.66, 10.959], [10.038, 8.209, 17.559], [2.801, 0.802, 19.49], [8.094, 6.979, 21.305], [1.288, 7.143, 23.361], [8.121, 1.855, 21.313], [1.366, 9.489, 21.303], [8.288, 5.777, 24.837], [10.038, 4.478, 24.466], [4.79, 1.894, 23.364], [4.79, 5.774, 24.833], [8.538, 5.023, 17.726], [0.02, 0.399, 13.242], [9.863, 2.645, 20.665], [6.689, 5.024, 20.922], [6.536, 9.727, 24.463], [6.541, 4.481, 24.464], [7.839, 9.654, 20.701], [6.609, 8.1, 20.282], [6.536, 8.254, 23.071], [10.275, 5.437, 18.851], [1.287, 1.892, 23.365], [0.638, 1.64, 17.438], [1.287, 8.583, 24.886], [8.286, 0.525, 24.84], [2.228, 0.374, 17.497], [9.982, 9.727, 20.892], [10.036, 9.728, 24.464], [3.039, 3.004, 23.08], [10.038, 3.004, 23.078], [8.285, 8.584, 24.883], [4.791, 3.334, 24.89], [3.602, 7.293, 16.447], [1.205, 2.281, 21.3], [5.172, 6.886, 21.17], [2.256, 4.283, 19.804], [4.784, 0.525, 24.836], [10.038, 8.254, 23.074], [3.038, 8.255, 23.074], [9.156, 9.964, 17.401], [8.287, 7.142, 23.359], [3.224, 5.948, 20.527], [4.722, 3.496, 13.354], [4.787, 7.143, 23.359], [3.039, 4.478, 24.466], [1.32, 6.617, 21.208], [1.289, 5.773, 24.834], [5.3, 9.648, 20.57], [3.609, 2.74, 19.967], [9.854, 8.073, 19.633], [5.601, 1.456, 16.457], [9.938, 6.189, 20.63], [8.682, 6.814, 17.042], [8.289, 3.335, 24.89], [5.905, 8.032, 18.362], [10.035, 5.725, 22.878], [3.892, 6.134, 18.672], [8.288, 1.892, 23.366], [4.667, 1.535, 21.301], [1.287, 3.332, 24.893], [3.03, 0.476, 22.879], [8.721, 4.417, 20.967], [3.038, 5.727, 22.88], [10.034, 0.476, 22.88], [3.21, 10.03, 20.915], [4.788, 8.582, 24.887], [6.535, 0.476, 22.88], [6.542, 0.838, 20.483], [4.726, 4.365, 20.782], [1.285, 0.524, 24.838], [6.54, 5.726, 22.876], [6.541, 3.005, 23.076], [3.036, 9.73, 24.464], [0.994, 9.577, 14.199], [2.106, 8.031, 14.438], [6.912, 3.825, 17.311], [1.127, 3.763, 17.901], [10.039, 0.77, 19.769], [6.322, 1.167, 13.649], [3.24, 8.22, 19.754], [5.162, 9.057, 12.584], [3.494, 7.638, 12.799], [8.587, 1.862, 16.241], [3.389, 2.694, 17.85], [5.318, 2.91, 17.261], [9.113, 1.26, 17.74], [6.208, 5.501, 14.158], [3.916, 9.686, 17.568], [2.118, 6.264, 15.555], [4.129, 7.933, 18.077], [5.863, 2.222, 12.43], [1.227, 9.335, 17.876], [7.202, 5.824, 19.229], [10.243, 8.936, 15.191], [7.57, 1.085, 18.723], [1.935, 0.101, 15.295], [0.848, 5.425, 14.41], [8.702, 4.783, 14.398], [3.661, 5.867, 14.252], [5.511, 2.437, 19.152], [10.114, 4.197, 16.35], [4.729, 4.064, 15.89]]}, "structure_after_r2SCAN": {"cell_angstrom": [10.5, 10.5, 30.0], "elements": "O O O O O O O O O O Si O O Si O Si O Si Si Si O O Si O Si Si O O O O O O O O O Si Si Si Si O O O O Si Si Si Si O O O O O O Si O Si Si Si O Si Si O O O Si O O O O O O O Hf O O Hf O O O Hf Hf O Hf O Hf Hf Hf Hf O Hf O O Hf O O O Hf Hf Hf O O O O O O O O O O O O Hf Hf O Hf Hf O O O Hf O O Hf O O O O O Hf O O O O O O Hf O O Hf O O O O Hf W O O Lu O O O O Lu O O W W O O W W W O O O O O O O O O O O", "tags": "00000010100110011001011100111000000101111111001101010010101110101011111111121122221111221121212211222221111222121122121111112121212212212211222211111111111111111111111111111", "positions_angstrom": [[5.554, 1.892, 6.083], [6.562, 4.452, 5.575], [10.26, 9.547, 7.52], [0.335, 1.472, 8.639], [4.855, 10.169, 7.447], [3.696, 0.195, 5.107], [7.935, 3.498, 9.409], [0.95, 10.071, 5.193], [9.431, 2.683, 18.581], [6.982, 8.707, 7.548], [5.445, 3.518, 6.377], [0.913, 6.656, 16.614], [4.206, 1.405, 11.709], [2.313, 3.588, 6.011], [0.058, 5.784, 7.786], [4.682, 6.485, 9.52], [2.415, 6.144, 11.761], [0.138, 5.9, 6.171], [1.889, 1.726, 8.243], [4.766, 4.547, 14.395], [4.656, 7.613, 8.352], [0.944, 7.395, 9.779], [10.037, 4.03, 14.646], [8.745, 0.612, 9.267], [2.177, 0.62, 5.567], [10.296, 10.442, 8.849], [-0.061, 2.759, 13.721], [1.513, 1.725, 11.852], [9.405, 2.072, 11.351], [8.821, 9.131, 5.49], [3.919, 3.954, 5.919], [5.776, 3.847, 7.967], [0.394, 7.495, 5.822], [2.238, 0.575, 7.175], [6.264, 9.827, 5.307], [5.803, 8.604, 11.209], [7.304, 8.705, 5.935], [2.868, 2.071, 11.064], [0.096, 6.049, 9.369], [1.742, 8.863, 12.16], [7.338, 8.084, 11.102], [6.081, 5.662, 9.754], [4.732, 7.322, 10.914], [2.417, 5.063, 10.618], [7.601, 5.665, 6.017], [6.919, 4.729, 8.771], [8.288, 1.973, 10.119], [2.223, 4.425, 16.217], [7.612, 5.646, 7.639], [3.39, 5.565, 9.382], [9.173, 5.46, 5.57], [9.86, 7.98, 11.816], [2.057, 3.175, 7.558], [10.387, 9.056, 5.978], [0.44, 9.816, 10.152], [5.102, 0.3, 5.963], [7.438, 4.885, 13.275], [5.566, 8.991, 8.313], [0.903, 4.814, 10.04], [0.683, 8.456, 10.987], [0.022, 1.708, 12.48], [7.103, 7.134, 5.48], [7.007, 3.655, 12.326], [1.957, 2.213, 5.144], [8.577, 7.096, 11.326], [1.336, 4.87, 5.661], [5.68, 9.494, 9.844], [8.146, 6.038, 12.433], [3.061, 3.662, 11.08], [9.096, 6.295, 9.988], [2.816, 1.545, 9.536], [6.838, 1.61, 10.812], [9.975, 7.863, 17.444], [2.754, 0.416, 19.361], [8.041, 6.569, 21.187], [1.237, 6.695, 23.231], [8.08, 1.418, 21.187], [1.319, 9.09, 21.162], [8.236, 5.33, 24.707], [9.987, 4.03, 24.336], [4.739, 1.446, 23.234], [4.739, 5.327, 24.703], [8.489, 4.672, 17.624], [-0.052, 0.193, 13.149], [9.813, 2.247, 20.534], [6.618, 4.622, 20.789], [6.485, 9.279, 24.333], [6.49, 4.034, 24.334], [7.787, 9.228, 20.521], [6.568, 7.661, 20.107], [6.485, 7.806, 22.941], [10.227, 5.026, 18.75], [1.236, 1.444, 23.236], [0.58, 1.286, 17.326], [1.236, 8.135, 24.756], [8.235, 0.077, 24.711], [2.162, 0.02, 17.382], [9.938, 9.337, 20.761], [9.985, 9.281, 24.334], [2.988, 2.556, 22.95], [9.987, 2.556, 22.948], [8.234, 8.136, 24.753], [4.74, 2.887, 24.761], [3.519, 6.934, 16.294], [1.166, 1.866, 21.167], [5.142, 6.463, 21.032], [2.172, 3.905, 19.697], [4.733, 0.077, 24.706], [9.987, 7.806, 22.944], [2.987, 7.808, 22.944], [9.082, 9.61, 17.305], [8.236, 6.694, 23.229], [3.159, 5.562, 20.385], [4.722, 3.283, 13.401], [4.736, 6.695, 23.23], [2.988, 4.03, 24.336], [1.26, 6.212, 21.091], [1.238, 5.326, 24.704], [5.258, 9.224, 20.406], [3.512, 2.353, 19.866], [9.81, 7.667, 19.512], [5.441, 1.246, 16.247], [9.883, 5.796, 20.506], [8.632, 6.462, 16.938], [8.238, 2.887, 24.761], [5.828, 7.616, 18.192], [9.984, 5.278, 22.749], [3.785, 5.74, 18.514], [8.237, 1.444, 23.236], [4.612, 1.113, 21.167], [1.236, 2.884, 24.764], [2.979, 0.029, 22.75], [8.637, 4.006, 20.829], [2.987, 5.279, 22.75], [9.982, 0.028, 22.751], [3.171, 9.622, 20.764], [4.736, 8.135, 24.757], [6.484, 0.029, 22.75], [6.494, 0.414, 20.344], [4.647, 3.972, 20.659], [1.234, 0.076, 24.708], [6.488, 5.279, 22.746], [6.49, 2.557, 22.947], [2.985, 9.282, 24.334], [0.888, 9.327, 14.086], [1.942, 7.729, 14.322], [6.875, 3.448, 17.265], [1.099, 3.411, 17.746], [9.984, 0.382, 19.646], [6.456, 1.093, 13.504], [3.177, 7.813, 19.632], [5.164, 8.999, 12.593], [3.52, 7.531, 12.808], [8.542, 1.496, 16.108], [3.286, 2.407, 17.743], [5.23, 2.646, 17.163], [9.049, 0.908, 17.619], [6.11, 5.409, 14.052], [3.841, 9.299, 17.454], [1.985, 5.956, 15.389], [4.049, 7.545, 17.931], [5.842, 2.126, 12.333], [1.15, 9.006, 17.777], [7.142, 5.499, 19.127], [10.14, 8.67, 15.074], [7.5, 0.736, 18.605], [1.874, -0.203, 15.187], [0.61, 5.241, 14.293], [8.502, 4.427, 14.377], [3.556, 5.616, 14.145], [5.41, 2.065, 19.015], [10.021, 3.886, 16.263], [4.724, 3.972, 15.904]]}, "run_times": ["melt and quench of 2 cells with the learned potential PET-MAD, 64 runs (173 atoms): 2,756 to 6,761 s each on 4 vCPUs (AMD EPYC, Intel Xeon).", "r²SCAN relaxation, 127 runs (173 atoms): 136 to 1,190 s each on 16 vCPUs (AMD EPYC, Intel Xeon).", "HSE06 single point, 4 runs (173 atoms): 491 to 932 s each on 16 vCPUs (AMD EPYC, Intel Xeon)."]}